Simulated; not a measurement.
{"formula": "C15H15F3N4O2", "space_group": "P-1", "property": "band gap", "method": {"name": "HSE06, without phonons or spin–orbit coupling, but for the values that name the coupling", "program": "dft", "known_error": ""}, "notes": ["Coordinates of k are in the reciprocal axes of the conventional cell."], "values": {"band_gap_eV": 3.35, "gap_type": "indirect, but nearly direct", "valence_top_at": "zone-boundary point k = (0, 0.5, 0.5)", "conduction_bottom_at": "Γ", "least_direct_gap_eV": 3.37, "least_direct_gap_at": "zone-boundary point k = (0, 0.5, 0.5)", "band_gap_with_spin_orbit_eV": 3.35}, "structure": {"cell": {"a": 8.174, "b": 9.232, "c": 10.57, "alpha": 84.19, "beta": 86.79, "gamma": 66.23}, "sites": [["C", "2i", 0.0228, 0.1372, 0.3916], ["C", "2i", 0.0314, 0.0332, 0.2977], ["C", "2i", 0.0617, 0.0846, 0.8412], ["C", "2i", 0.0871, 0.2689, 0.5356], ["C", "2i", 0.1238, 0.8483, 0.1565], ["C", "2i", 0.1764, 0.5692, 0.8716], ["C", "2i", 0.1635, 0.1525, 0.4501], ["C", "2i", 0.1766, 0.3267, 0.6174], ["C", "2i", 0.1893, 0.1183, 0.9151], ["C", "2i", 0.1826, 0.9223, 0.2431], ["C", "2i", 0.2192, 0.463, 0.7672], ["C", "2i", 0.3583, 0.2922, 0.6189], ["C", "2i", 0.3844, 0.3783, 0.7126], ["C", "2i", 0.3874, 0.262, 0.1699], ["C", "2i", 0.4164, 0.3389, 0.2859], ["H", "2i", 0.1152, 0.5269, 0.9536], ["H", "2i", 0.0395, 0.5238, 0.2721], ["H", "2i", 0.1149, 0.2142, 0.9743], ["H", "2i", 0.269, 0.0151, 0.978], ["H", "2i", 0.1914, 0.5952, 0.423], ["H", "2i", 0.0849, 0.6906, 0.8421], ["H", "2i", 0.206, 0.7564, 0.0972], ["H", "2i", 0.2995, 0.5724, 0.903], ["H", "2i", 0.2449, 0.9049, 0.7321], ["H", "2i", 0.2606, 0.7283, 0.5853], ["H", "2i", 0.3041, 0.0849, 0.4342], ["H", "2i", 0.281, 0.1537, 0.8535], ["H", "2i", 0.3188, 0.8998, 0.2634], ["H", "2i", 0.4579, 0.2177, 0.5557], ["H", "2i", 0.5091, 0.3808, 0.7382], ["O", "2i", 0.293, 0.4665, 0.3097], ["O", "2i", 0.4368, 0.7366, 0.6617], ["N", "2i", 0.0943, 0.4314, 0.7082], ["N", "2i", 0.0917, 0.6792, 0.4726], ["N", "2i", 0.1156, 0.9734, 0.7551], ["N", "2i", 0.1307, 0.7595, 0.5584], ["F", "2i", 0.2148, 0.3182, 0.1388], ["F", "2i", 0.4462, 0.1037, 0.1913], ["F", "2i", 0.522, 0.7076, 0.933]], "relaxed_in": "r²SCAN+rVV10", "starting_structure": "a measured one from the Crystallography Open Database"}, "ground_state": {"method": "r²SCAN+rVV10", "program": "dft", "energy_above_hull_meV_per_atom": 266, "band_gap_eV": 2.69, "magnetic_order": "none"}, "notes_on_the_results": {"notes": ["Spin–orbit coupling doesn't change the gap in r²SCAN on this structure, and so is taken not to change HSE06's.", "The remaining notes are on the crystal's structure and ground state.", "Its volume ends 5% smaller than in the measured structure from which it began. The calculation leaves out thermal and zero-point expansion."]}, "run_times": {"this_property": ["HSE06 single point with band energies (78 atoms, 12 k-points, bands at 7 k-points): 95 s on 32 vCPUs (Intel Xeon).", "r²SCAN single point, 2 runs (78 atoms): 7 s (18 k-points) and 35 s (60 k-points) on 16 vCPUs.", "r²SCAN single point with band energies, 3 runs (78 atoms, 18 k-points): from 34 s (bands at 29 k-points) to 44 s (bands at 15 k-points) on 16 vCPUs (Intel Xeon), summing to 2.0 min.", "r²SCAN+SOC single point with band energies (78 atoms, 18 k-points, with a search for the band edges over many further k-points): 29 s on 16 vCPUs (AMD EPYC).", "Together these used 1.7 vCPU-hours.", "Of these, the runs added for a study of the band edges with spin–orbit coupling (methods run: r²SCAN, r²SCAN+SOC) used 51 vCPU-minutes.", "A calculation may also rest on runs that weren't added for it."]}}